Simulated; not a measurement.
{"title": "K dissolved in β-W", "series": ["Guests in β-W, on the host's site", "K in elemental metals, on the host's site"], "method": "Plane-wave PAW DFT in our DFT code, in a neutral periodic cell of the ideal crystal, of fixed size, at 0 K, with no zero-point energy or spin–orbit coupling. The learned potential PET-OMat-S 1.0 proposed starting structures, and gives none of the values. r²SCAN relaxed them with quicker settings: a 2×2×2 k-mesh, a smearing of 0.2 eV, coarser grids, larger cores for a host's late metals, and plane waves that fade out around 390 eV. r²SCAN's energies are single points at those structures, on a 5×5×5 mesh (interpolated from a coarser one) with that cutoff at 390 eV and a search for lower electronic and magnetic states, and are extrapolated from a smearing of 0.1 eV to none. PBEsol, RPBE and optB86b-vdW gave single points on the coarse mesh, with spin only where r²SCAN has moments and with those structures stretched to each one's own lattice, and take r²SCAN's correction for the mesh.", "definitions": "A solution energy is that of putting one guest atom in the crystal, and is positive where that costs energy. The guest comes from body-centred cubic K. A removed host atom joins the host. A relaxation volume is by how much the defect would swell a free crystal, from the cell's pressure. The strain energy is roughly what that swelling would take off the solution energy, and hasn't been taken off. A route's highest saddle includes the making of any vacancy, and so is its activation energy in equilibrium, along its easiest direction. Routes and sites that aren't listed aren't compared, and may be lower.", "known_errors": "These solution energies haven't been checked against measurements. In metals, solutes' activation energies by vacancies were on average 6% off the measured ones, and their differences 74%. That misses our mark for the differences. In tests, a final mesh 1.6 times as dense moved 9 solution energies by 0.03 eV on average (0.9% of their size, and 0.06 eV at most). Cells of twice the size moved 15 solution energies by 0.05 eV on average (1.4% of their size, and 0.19 eV at most). VASP in our DFT code's place moved 9 solution energies by 0.01 eV on average (0.3% of their size, and 0.03 eV at most).", "host": {"name": "β-W", "structure": "A15 (the β phase)", "space_group": "Pm-3n (223)", "r²SCAN lattice constants, Å": [5.054, 5.054, 5.054], "r²SCAN bulk modulus, GPa": 314, "supercell": "128 sites, at least 14.29 Å from their images"}, "sites": {"on the W site": {"solution energy, eV": {"r²SCAN": 8.18, "PBEsol": 7.75, "RPBE": 8.1, "optB86b-vdW": 7.53}, "agreement": "r²SCAN, PBEsol, RPBE and optB86b-vdW put it from 7.53 to 8.18 eV, a spread of 8% of r²SCAN's value.", "in r²SCAN": {"guest's nearest atoms' distances, Å": {"W": [2.57, 2.58, 2.86, 2.87, 2.87, 2.87, 3.15, 3.15, 3.15, 3.15, 3.15, 3.15, 3.15, 3.15]}, "guest's Bader charge, e": 0.4, "guest's Bader volume, Å³": 11.8, "guest's moment, μB": 0.0, "relaxation volume, Å³": 5.7, "those distances in the perfect crystal, Å": {"W": [2.53, 2.53, 2.83, 2.83, 2.83, 2.83, 3.09, 3.09, 3.09, 3.09, 3.09, 3.09, 3.09, 3.09]}, "guest's distance from the site, Å": 0.0, "largest move of a host atom, Å": 0.06, "strain energy of the fixed cell, eV": 0.02, "atoms around the guest (x y z from it, Å)": "W 2.57 0.00 0.00; W -2.58 0.00 0.00; W -1.27 0.00 2.57; W -1.27 0.00 -2.57; W 1.27 -2.57 0.00; W 1.27 2.57 0.00; W -1.27 -2.58 1.28; W 1.27 -1.28 2.58; W -1.27 -2.58 -1.28; W -1.27 2.58 1.28; W 1.27 1.28 2.58; W -1.27 2.58 -1.28; W 1.27 -1.28 -2.58; W 1.27 1.28 -2.58", "each Wyckoff site's energy over the lowest, with the quicker settings, eV": [["2a", 0.99], ["6c", 0.0]]}}}, "compared": {"each route's highest saddle over the guest on its lowest site, eV": {"by vacancies": {"r²SCAN": 5.45, "PBEsol": 5.38, "RPBE": 5.02, "optB86b-vdW": 5.2}}}, "run_times": ["r²SCAN relaxation of the perfect supercell, in our DFT code (128 atoms): 149 s on 16 vCPUs (AMD EPYC).", "r²SCAN single points at the full cutoff, on the fine mesh with a search for lower electronic states, and on the coarse mesh, in our DFT code (128 atoms): 1,585 s on 16 vCPUs (AMD EPYC).", "single points in PBEsol, RPBE, optB86b-vdW, in our DFT code (128 atoms): 244 s on 8 vCPUs (AMD EPYC).", "relaxations of a reference crystal or molecule in each functional, in our DFT code, 6 runs (1 to 8 atoms): 4 to 27 s each on 8 vCPUs (AMD EPYC, Intel Xeon).", "a search for single sites' forms with the learned potential PET-OMat-S 1.0, which only proposes structures (128 atoms): 97 s on 4 vCPUs (AMD EPYC).", "r²SCAN relaxations of one site, in our DFT code (128 atoms): 504 s on 8 vCPUs (AMD EPYC 9755).", "r²SCAN single points at the full cutoff, on the fine mesh with a search for lower electronic states, and on the coarse mesh, in our DFT code (128 atoms): 52 s on one H100.", "single points in PBEsol, RPBE, optB86b-vdW, in our DFT code (128 atoms): 14 s on one H100."]}